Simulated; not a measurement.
{"formula": "BaCaCdSb2", "space_group": "Cmc2_1", "property": "relaxed structure and formation energy", "method": {"name": "r²SCAN+rVV10", "program": "dft", "known_error": "On compounds with a large volume per atom in our tests, it missed measured formation enthalpies by 0.06 eV per atom and volumes by 1.7% on average. Its competing phases and elements may have used one too. Put on one zero, their energies agreed within 0.13 meV per atom in nine of ten, but about one magnetic run in fifty ended in another state."}, "notes": ["A learned potential took the relaxation's first steps, and DFT finished it. No distortion of lower symmetry was looked for, except any that an order of spins or orbitals brings, so the crystal may be unstable against one.", "The values with spin–orbit coupling rest on a further run, with no atom moved. All the others leave it out.", "The hull is built from a list of measured and predicted phases of these elements, in the same method. Most of those were relaxed by a learned potential and then loosely by DFT, which in a few left the potential's cell as it was.", "A label such as Sb1 counts that element's sites, in the structure's order.", "The formation energy is relative to bcc Ba, fcc Ca, hcp Cd and rhombohedral Sb.", "Our list of phases has no other structure of this formula, so none was compared.", "Without spin–orbit coupling, a narrow gap in r²SCAN+rVV10 of a compound of Sb, Te, Hg or Tl can be too wide as well as too narrow.", "With spin–orbit coupling a gap in r²SCAN+rVV10 is usually too narrow, so it needn't be nearer the real one than the gap without."], "caution": "Some of these results are doubtful; see the notes after them.", "values": {"formation_energy_eV_per_atom": -1.068, "energy_above_hull_meV_per_atom": 0, "cohesive_energy_eV_per_atom": 3.34, "band_gap_eV": 0.57, "gap_is_direct": false, "least_direct_gap_eV": 0.83, "density_g_per_cm3": 5.4, "volume_Å3_per_atom": 32.82, "magnetic_order": "none", "formation_energy_with_spin_orbit_eV_per_atom": -1.069, "band_gap_with_spin_orbit_eV": 0.42, "least_direct_gap_with_spin_orbit_eV": 0.69, "dimensions_of_bonding": 3, "is_polar": true, "nearest_neighbours_Å": {"Cd–Sb": 2.86, "Ca–Sb": 3.16, "Ba–Sb": 3.48}, "neighbours": {"Ba": "6 Sb at 3.48 to 3.88 Å, 1 Ca at 3.99 Å and 3 Cd (1 at 4.02 and 2 at 4.10 Å)", "Ca": "5 Sb (1 at 3.16 and 4 at 3.23 Å), 4 Cd (2 at 3.43 and 2 at 3.68 Å), 2 Ca at 3.79 Å and 1 Ba at 3.99 Å", "Cd": "4 Sb (2 at 2.86, 1 at 2.95 and 1 at 2.97 Å), 4 Ca (2 at 3.43 and 2 at 3.68 Å) and 3 Ba (1 at 4.02 and 2 at 4.10 Å)", "Sb1": "2 Cd at 2.86 Å (112° apart), 1 Ca at 3.16 Å and 4 Ba (2 at 3.48, 1 at 3.63 and 1 at 3.88 Å)", "Sb2": "2 Cd at 2.95 and 2.97 Å, 4 Ca at 3.23 Å and 2 Ba at 3.52 Å"}, "lowest_mixture_of_other_formulas": [{"formula": "Ba2CdSb2", "space_group": "Cmc2_1", "share_of_atoms": 0.5, "formation_energy_eV_per_atom": -1.075, "structure_is_by_analogy": true}, {"formula": "Ca2CdSb2", "space_group": "Pnma", "share_of_atoms": 0.5, "formation_energy_eV_per_atom": -0.96, "structure_is_from": "the Materials Project"}], "energy_above_that_mixture_meV_per_atom": -50}, "structure": {"cell": {"a": 4.733, "b": 18.704, "c": 7.415}, "sites": [["Ba", "4a", 0, 0.1978, 0], ["Ca", "4a", 0, 0.0206, 0.3007], ["Cd", "4a", 0, 0.406, 0.132], ["Sb", "4a", 0, 0.1663, 0.5169], ["Sb", "4a", 0, 0.4413, 0.5195]], "relaxed_in": "r²SCAN+rVV10", "before_relaxation": {"source": "a calculated one from the Open Quantum Materials Database", "space_group": "Cmc2_1", "cell": {"a": 4.778, "b": 18.822, "c": 7.458}, "sites": [["Ba", "4a", 0, 0.1978, 0], ["Ca", "4a", 0, 0.021, 0.2999], ["Cd", "4a", 0, 0.4054, 0.1305], ["Sb", "4a", 0, 0.1672, 0.5166], ["Sb", "4a", 0, 0.441, 0.5186]]}}, "notes_on_the_results": {"notes": ["With a gap as narrow as this crystal's, r²SCAN+rVV10 can put the wrong valley lowest, as it does in Ge.", "The relaxed crystal is itself among the listed phases, one from our own calculations.", "No moments survive from a start with parallel spins.", "The band gap is indirect, from Γ to the zone-boundary point k = (0, 1, 0). The least direct gap lies at a point near k = (0, 0.32, 0). Here k is in the reciprocal axes of the conventional cell."]}, "run_times": {"relaxation_and_ground_state": ["r²SCAN+rVV10 single point, 4 runs (10 atoms): from 16 s (48 k-points) to 30 s (160 k-points) on 4 vCPUs (AMD EPYC), summing to 1.7 min.", "r²SCAN+rVV10 relaxation (10 atoms, 60 k-points, 5 steps): 15 s on 16 vCPUs (AMD EPYC).", "r²SCAN+rVV10 single point with band energies (10 atoms, 80 k-points, bands at 102 k-points): 21 s on 16 vCPUs (AMD EPYC).", "r²SCAN+rVV10 single point with band energies, 3 runs (10 atoms, 80 k-points): from 26 s to 28 s (both of those: bands at 14 k-points) on 4 vCPUs (AMD EPYC), summing to 82 s.", "r²SCAN+rVV10+SOC single point with band energies, 2 runs (10 atoms, 48 k-points): 30 s (bands at 13 k-points) and 30 s (with a search for the band edges over many further k-points) on 16 vCPUs (AMD EPYC).", "Together these used 38 vCPU-minutes."]}}